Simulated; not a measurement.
{"formula": "K2CaH3F", "space_group": "Immm", "property": "band gap", "method": {"name": "HSE06, without phonons or spin–orbit coupling, but for the values that name the coupling", "program": "dft"}, "notes": ["HSE06's band edges were sought on its k-mesh, at points where the ground state's bands lie at or near their edges, and where its own levels pointed to a narrower gap. So a place that symmetry doesn't fix is usually taken from those bands, and is only rough.", "Coordinates of k are in the reciprocal axes of the conventional cell."], "values": {"band_gap_eV": 4.43, "gap_type": "indirect", "valence_top_at": "near k = (0.37, 0, 0)", "conduction_bottom_at": "zone-boundary point k = (0.5, 0, 0.5)", "least_direct_gap_eV": 4.51, "least_direct_gap_at": "zone-boundary point k = (0.5, 0, 0.5)", "band_gap_with_spin_orbit_eV": 4.43}, "structure": {"cell": {"a": 4.378, "b": 4.415, "c": 14.007}, "sites": [["K", "4i", 0, 0, 0.3538], ["Ca", "2a", 0, 0, 0], ["H", "2b", 0, 0.5, 0.5], ["H", "4i", 0, 0, 0.1631], ["F", "2d", 0.5, 0, 0.5]], "relaxed_in": "r²SCAN", "starting_structure": "a calculated one from the Alexandria database"}, "ground_state": {"method": "r²SCAN", "program": "dft", "energy_above_hull_meV_per_atom": 26, "band_gap_eV": 3.76, "magnetic_order": "none"}, "notes_on_the_results": {"notes": ["At their nearest, the two edges' k-points lie 0.29 Å⁻¹ apart.", "Spin–orbit coupling doesn't change the gap in r²SCAN on this structure, and so is taken not to change HSE06's."], "on_the_method": {"known_error": "In our tests on ten ionic halides to which it gave 4 to 6 eV, HSE06 was 1.1 to 2.6 eV narrower than the measured band gap."}}, "run_times": {"this_property": ["HSE06 single point with band energies (7 atoms, 64 k-points, bands at 6 k-points): 8 s on 16 vCPUs (Intel Xeon).", "r²SCAN+SOC single point with band energies (7 atoms, 64 k-points, with a search for the band edges over many further k-points): 7 s on 16 vCPUs (Intel Xeon).", "Together these used 4.0 vCPU-minutes.", "Of these, the runs added for a study of the band edges with spin–orbit coupling (methods run: r²SCAN+SOC) used 1.9 vCPU-minutes.", "A calculation may also rest on runs that weren't added for it."]}}